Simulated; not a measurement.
{"formula": "Nb2O2(Se2O5)(SeO3)2", "space_group": "Pc", "property": "point defect", "of": {"defect": "O vacancy", "site": ["O", "2a", 0.5879, 0.0995, 0.3288]}, "method": {"name": "r²SCAN supercell at one k-point, searched from several starting structures in PBEsol, corrected for its size, and set against HSE06's band edges", "program": "VASP 6.6.1, with our DFT code for the band edges and the permittivity, and pydefect 0.10.1 for the correction", "known_error": "Seven anion vacancies' levels were 0.6 eV from measured ones on average; formation energies were 0.5 eV off for Schottky and Frenkel pairs, nearly all in halides, and a like calculation of neutral oxygen vacancies was 0.8 eV off."}, "notes": ["In such a compound of Nb, HSE06's gap may be too wide as well as too narrow, and the levels' depths err with it. The edges' error also passes into the formation energies of charged states, and of those with a shallow or localised carrier.", "The remaining notes are on the crystal's structure and ground state.", "The gap in r²SCAN is typically 20 to 30% too narrow, by our tests."], "caution": "Some of these results are doubtful; see the notes after them.", "structure": {"cell": {"a": 11.461, "b": 6.724, "c": 7.59, "beta": 108.95}, "sites": [["Nb", "2a", 0, 0.0043, 0], ["Nb", "2a", 0.3496, 0.4932, 0.8893], ["Se", "2a", 0.0126, 0.4442, 0.7393], ["Se", "2a", 0.336, 0.0567, 0.1524], ["Se", "2a", 0.6613, 0.4824, 0.4333], ["Se", "2a", 0.6739, 0.0709, 0.7794], ["O", "2a", 0.0034, 0.0781, 0.2282], ["O", "2a", 0.011, 0.2871, 0.5592], ["O", "2a", 0.168, 0.4784, 0.8323], ["O", "2a", 0.1828, 0.0144, 0.0538], ["O", "2a", 0.3327, 0.2156, 0.3279], ["O", "2a", 0.3552, 0.4212, 0.6647], ["O", "2a", 0.3595, 0.2133, 0.9899], ["O", "2a", 0.5305, 0.4727, 0.5034], ["O", "2a", 0.5879, 0.0995, 0.3288], ["O", "2a", 0.6775, 0.246, 0.964], ["O", "2a", 0.7669, 0.4157, 0.626], ["O", "2a", 0.8205, 0.0212, 0.3891], ["O", "2a", 0.9921, 0.287, 0.9028]], "relaxed_in": "r²SCAN", "starting_structure": "a calculated one from the Materials Project"}, "values": {"host_band_gap_eV": 3.71, "stable_charges": [2, 0], "further_charges_may_be_stable": true, "transition_levels": [{"charges": "+2/0", "above_valence_band_eV": 1.93, "below_conduction_band_eV": 1.78}], "formation_energy_with_fermi_level_at_valence_band_top_eV": {"+2": -2.93, "+1": -0.98, "0": 0.93}, "formation_energy_with_fermi_level_in_mid_gap_eV": 0.79, "growth_for_these_energies": {"favours_the_defect": "most", "chemical_potentials_from_elements_at_0_K_eV": {"O": -1.11}, "in_equilibrium_with": ["elemental Se", "solid Nb₂O₅ from the Materials Project"]}, "opposite_growth": {"chemical_potentials_from_elements_at_0_K_eV": {"O": -1.1}, "in_equilibrium_with": ["O₂ gas at 1000 K and 1 bar"], "adds_to_formation_energy_eV": 0.01}, "capture_of_a_carrier": {"charge_before": 0, "captures": "hole", "zero_phonon_line_eV": 1.92, "relaxation_energy_eV": 0.99, "mean_phonon_energy_meV": 66, "huang_rhys_factor": null, "classical_barrier_to_nonradiative_capture_eV": 0.21, "emission_peak_if_radiative_eV": 0.92, "emission_width_at_300_K_eV": 0.65}}, "ground_state": {"method": "r²SCAN", "program": "our DFT code", "energy_above_hull_meV_per_atom": 0, "magnetic_order": "none"}, "notes_on_the_results": {"notes": ["Charges from +2 to 0 were calculated, in a supercell of 76 atoms whose images lie 10.1 Å apart. There, at one mean-value k-point, away from Γ, VASP relaxed seven defect structures with PBEsol, and then, with r²SCAN, the best at each charge that the defect held. A relaxation stops, often at its first step in the second functional, once it is predicted to gain under 4 meV more in the first or 8 meV in the second, and that gain is counted. One that runs out of steps may have up to 50 meV left. The size correction (after Kumagai and Oba) uses a static permittivity of 12.0 to 19.3 by axis. Of three sites it is on the one that is lowest at a charge of +2, by 0.35 and 0.87 eV in PBEsol. Its other charges were started only there, and on another site its levels may differ. Of the 13 sites that O has, only three were calculated.", "Aligned by the mean electrostatic potential, HSE06's valence-band top lies 0.57 eV below r²SCAN's, and its conduction-band bottom 0.34 eV above r²SCAN's, whose gap is 2.80 eV with the supercell's settings. Unless it is said below, a deep level stays put while those edges move, so its depth changes by that edge's shift.", "The level (+2/0) takes more than one electron at once, but there the charge +1 lies 0.01 eV higher, so near that a negative U isn't shown.", "At a charge of +2, its nearest Se (at first 1.63 Å away) moves about 0.6 Å outwards. At a charge of 0, its nearest Se (at first 1.63 Å away) moves about 0.2 Å inwards.", "At a charge of 0 the defect can capture a hole from the valence-band top, which frees 1.92 eV. The atoms then move, by 4.8 amu^½ Å in mass-weighted distance, and give 0.99 eV to phonons, so the emission peaks at 0.92 eV. Of that relaxation, 0.33 eV is the correction for the cell's size, mostly for the ions' polarisation beyond it. The motion and its forces are only those within the cell. By the forces that set off that motion, the phonons' mean energy is 66 meV, and so the Huang–Rhys factor is 15. That makes the band 0.60 eV wide at half its height in the cold, and 0.65 eV at 300 K. The two states' parabolas cross 0.21 eV up, which is the classical barrier to capture without light. Any error in HSE06's gap passes into these energies. This capture is at the level (+1/0), 1.92 eV above the valence-band top and 1.80 eV below the conduction-band bottom. That isn't among the levels above, since the state at a charge of +1 misses being stable by 0.01 eV where it comes nearest. In that state, with one unpaired electron and 53% of the atoms' spin on one Se, its nearest Se (at first 1.63 Å away) moves about 0.15 Å outwards. Stiff modes rule the phonons' mean energy, and far softer ones the atoms' motion, so that Huang–Rhys factor can't be trusted. The hole is taken from its band's edge, though by this method it first traps itself in this crystal, by 0.61 eV, which would lower the zero-phonon line by as much. In our tests in GaN, this method's emission peaks were 0.15 to 0.9 eV too low.", "No run was made at a negative charge, since the search stops where PBEsol shows no level of the defect's own for more electrons, so such a state isn't ruled out.", "O₂ is taken as no richer than at 1000 K and 1 bar, and all else is at 0 K. With the Fermi level less than 1.46 eV above the valence-band top its energy is below zero, so it would form until it had pushed the Fermi level back."]}, "run_times": {"this_property": ["Our DFT code, r²SCAN single point (38 atoms, 18 k-points): 18 s on 4 vCPUs (AMD EPYC).", "Our DFT code, HSE06 single point with band energies (38 atoms, 18 k-points, bands at 1 k-point): 8.9 min on 16 vCPUs (Intel Xeon).", "Our DFT code, r²SCAN single point with band energies (38 atoms, 36 k-points, bands at 4 k-points): 10 s on 16 vCPUs (AMD EPYC).", "Our DFT code, r²SCAN DFPT Γ-point phonons, permittivity and Born charges with their ground state (38 atoms, 24 k-points, further k-points of its own for the field's response): 11 s on one H100 GPU.", "pydefect, finite-size charge corrections, 10 runs: 1 to 2 s each on 4 vCPUs (AMD EPYC), summing to 16 s.", "Its runs, timed or not, include those on the perfect crystal, and any on an element, but not those behind its hull of competing phases."]}}